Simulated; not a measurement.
{"formula": "KBi4S6", "space_group": "Cmcm", "property": "Bader charges", "method": {"name": "r²SCAN+rVV10, with Bader's analysis of the density", "program": "our DFT code", "known_error": "In our tests on over 100 crystals, our DFT code's and VASP's mean charges of an element differed by 0.01 e in the median, and by about 0.3 e at most, in perchlorates, where our DFT code's match a calculation with all the electrons."}, "notes": ["Sites are numbered by element in the order of the structure's list, and are given only where an element's atoms differ by 0.05 e or more.", "A Bader charge is not an oxidation state: in a salt it's usually smaller, and in an alloy it also counts how the atoms share the space.", "Our own script averages the atoms' charges, and gives any maximum of the density on a bond between two like atoms of a non-metal or metalloid to those atoms.", "Electrons between the atoms, as in an electride, count as an atom's unless the density has a maximum there.", "The values leave out spin–orbit coupling."], "values": {"mean_charges_e": {"K": 0.83, "Bi": 1.24, "S": -0.97}, "charges_of_unlike_sites_e": {"S1": -1.0, "S2": -0.97, "S3": -0.98, "S4": -0.93}, "mean_basin_volumes_Å3": {"K": 20.4, "Bi": 23.4, "S": 29.3}}, "structure": {"cell": {"a": 4.285, "b": 13.142, "c": 20.557}, "sites": [["K", "4c", 0, 0.1512, 0.25], ["Bi", "8f", 0, 0.0986, 0.6352], ["Bi", "8f", 0, 0.3661, 0.5449], ["S", "4a", 0, 0, 0], ["S", "4c", 0, 0.8206, 0.25], ["S", "8f", 0, 0.2567, 0.0857], ["S", "8f", 0, 0.471, 0.658]], "relaxed_in": "r²SCAN+rVV10", "starting_structure": "a calculated one from the Alexandria database"}, "ground_state": {"method": "r²SCAN+rVV10", "program": "our DFT code", "energy_above_hull_meV_per_atom": 49, "magnetic_order": "none"}, "run_times": {"this_property": ["Our DFT code, r²SCAN+rVV10 single point with Bader charges (22 atoms, 160 k-points): 31 s on 16 vCPUs (Intel Xeon)."]}}